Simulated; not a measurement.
{"formula": "Ca2RhCu3", "space_group": "R-3m", "property": "plasma frequency and Fermi velocity", "method": {"name": "r²SCAN", "program": "The DFT code and BoltzTraP2 26.3.1", "known_error": "In our tests on 28 metals, its plasma frequencies missed the measured ones by 13% in the median and were mostly too high, most of all in the magnets Fe and FeSn, at 1.7 and 2.6 times the measured."}, "notes": ["BoltzTraP2 interpolated the bands from 580 irreducible k-points. The sums over the Fermi surface are at 300 K, without spin–orbit coupling. The plasma frequency is Drude's, unscreened. All electrons are taken to have one mean free path λ, which isn't calculated. Correlations that make electrons heavier are left out."], "values": {"plasma_frequency_eV": 4.07, "rms_fermi_velocity_1e5_m_per_s": 5.83, "resistivity_times_mean_free_path_1e-16_ohm_m2": 18.0, "lowest_plasma_frequency_eV": 4.05, "highest_plasma_frequency_eV": 4.1, "resistivity_times_mean_free_path_along_best_axis_1e-16_ohm_m2": 17.2, "resistivity_times_mean_free_path_along_worst_axis_1e-16_ohm_m2": 18.4}, "structure": {"cell": {"a": 5.119, "c": 13.334}, "sites": [["Ca", "6c", 0, 0, 0.3741], ["Rh", "3a", 0, 0, 0], ["Cu", "9d", 0.5, 0, 0.5]], "relaxed_in": "r²SCAN", "starting_structure": "a calculated one from the Alexandria database"}, "ground_state": {"method": "r²SCAN", "program": "dft", "energy_above_hull_meV_per_atom": 0, "magnetic_order": "none"}, "notes_on_the_results": {"notes": ["The plasma frequency is 4.05 eV in the ab plane and 4.10 along c, with a root mean square of 4.07. On their own k-mesh, these sums have 0.31 states per eV and atom at the Fermi level.", "The resistivity times λ is 18.4 × 10⁻¹⁶ Ω m² in the ab plane and 17.2 along c, with a harmonic mean of 18.0."]}, "run_times": {"this_property": ["r²SCAN single point with band energies, 4 runs (6 atoms, 448 k-points): from 20 s (bands at 85 k-points) to 30 s (bands at 231 k-points) on 4 vCPUs (AMD EPYC), summing to 1.7 min.", "r²SCAN single point with band energies (6 atoms, 448 k-points, bands at 580 k-points): 14 s on 16 vCPUs (AMD EPYC).", "BoltzTraP2, band interpolation and Boltzmann transport, 3 runs (6 atoms, 4 bands): from 8 s (85 irreducible k-points) to 9 s (580 irreducible k-points) on 4 vCPUs (AMD EPYC), summing to 25 s.", "Together these used 12 vCPU-minutes."]}}